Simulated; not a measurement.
{"formula": "YTi6Ge4", "space_group": "R-3m", "property": "magnetic ground state among collinear orders", "method": {"name": "r²SCAN", "program": "dft", "known_error": "On metals with no moment on V to Ni or in an f shell in our tests, it told rightly whether a magnet has a net moment or is an antiferromagnet in 4 of 7, gave moments to 7 of 18 that have no magnetic order, and made weak magnets' moments several times too large. Its competing phases and elements may have used any of our builds. Put on one zero, their energies agreed within 0.13 meV per atom in nine of ten, but about one magnetic run in fifty ended in another state."}, "notes": ["The moments are spins alone, and a site's is that within a sphere whose radius is about 0.4 of its atom's shortest bond.", "A label such as Ge1 counts that element's sites, in the structure's order.", "r²SCAN can give a metal moments that are too large, or that the real one lacks, and can choose the wrong order."], "caution": "Some of these results are doubtful; see the notes after them.", "values": {"magnetic_order": "ferromagnetic", "kind_of_order_is_decided_in_this_method": true, "net_moment_μB_per_formula_unit": 6.15, "magnetisation_T": 0.37, "site_moments_μB": {"Ti": 0.8, "Ge1": -0.06, "Ge2": -0.06}, "spin_polarisation_at_fermi_level_percent": -37, "list_of_orders": [{"order": "parallel spins", "energy_meV_per_magnetic_atom": 0}, {"order": "spins opposed in none of the Ti–Ti pairs at 2.75 Å, 2/3 at 2.83 Å, none at 3.16 Å and 1/3 at 4.38 Å", "energy_meV_per_magnetic_atom": 8.3}, {"order": "spins opposed in none of the Ti–Ti pairs at 2.75 Å, none at 2.83 Å, all at 3.16 Å and none at 4.38 Å", "energy_meV_per_magnetic_atom": 12.0}, {"order": "spins opposed in 2/3 of the Ti–Ti pairs at 2.75 Å, none at 2.83 Å, 1/3 at 3.16 Å and 1/3 at 4.38 Å (0.3 to 0.8 μB on Ti)", "energy_meV_per_magnetic_atom": 19.2}]}, "structure": {"cell": {"a": 5.583, "c": 21.337}, "sites": [["Y", "3a", 0, 0, 0], ["Ti", "18h", 0.1644, 0.8356, 0.4359], ["Ge", "6c", 0, 0, 0.1298], ["Ge", "6c", 0, 0, 0.3328]], "relaxed_in": "r²SCAN", "starting_structure": "a calculated one from the Open Quantum Materials Database"}, "ground_state": {"method": "r²SCAN", "program": "dft", "energy_above_hull_meV_per_atom": 100}, "notes_on_the_results": {"notes": ["By their coarse meshes of k-points, the list's energies can be several meV off.", "The polarisation is averaged over about 0.1 eV, and is negative since it favours the minority spin.", "This is the lowest state found from 12 collinear starts. The list's distances and energies, per Ti, are from rougher runs with fewer k-points, on the structure relaxed from parallel spins. With the two compared states relaxed and with the full k-points, the best other state lies 6.8 meV per Ti higher. The list leaves out further states, from +23 up."]}}